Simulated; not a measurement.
{"formula": "KCaRuCl6", "space_group": "P-31c", "property": "effective masses", "method": {"name": "r²SCAN+rVV10 without spin–orbit coupling or phonons, as the bare bands' conductivity masses, averaged over each edge's carriers at 300 K", "program": "The DFT code and BoltzTraP2 26.3.1"}, "notes": ["A carrier's mass is the harmonic mean over directions.", "The distance to the next band is the least at one k-point, among the states within 0.1 eV of the edge.", "The masses are averaged over magnetic domains.", "The moments are held in their order, which a real crystal may have lost at 300 K. Another order, even of nearly the same energy, can halve or double a heavy mass.", "The remaining notes are on the crystal's structure and ground state.", "Without a U, the gap in r²SCAN+rVV10 of a compound with moments on an open d shell can be several times too narrow.", "r²SCAN+rVV10 can choose the wrong magnetic order, or give one to a crystal that really has none."], "caution": "Some of these results are doubtful; see the notes after them.", "values": {"electron_mass_mₑ": 34, "electron_density_of_states_mass_mₑ": 12, "effective_density_of_conduction_states_at_300_K_per_cm3": 1.1e+21, "distance_to_the_next_conduction_band_of_its_spin_eV": 0.0, "hole_mass_mₑ": 16, "hole_masses_by_direction_mₑ": {"in the ab plane": 13, "along c": 35}, "hole_density_of_states_mass_mₑ": 12, "effective_density_of_valence_states_at_300_K_per_cm3": 9.9e+20, "distance_to_the_next_valence_band_of_its_spin_eV": 0.0}, "structure": {"cell": {"a": 6.677, "c": 12.98}, "sites": [["K", "2b", 0, 0, 0], ["Ca", "2c", "1/3", "2/3", 0.25], ["Ru", "2d", "2/3", "1/3", 0.25], ["Cl", "12i", 0.0393, 0.3813, 0.6434]], "relaxed_in": "r²SCAN+rVV10", "starting_structure": "a calculated one from the Alexandria database"}, "ground_state": {"method": "r²SCAN+rVV10", "program": "dft", "energy_above_hull_meV_per_atom": 50, "magnetic_order": "antiferromagnetic", "kind_of_order_is_decided_in_this_method": false}, "notes_on_the_results": {"notes": ["The gap of these bands, 0.67 eV, is well under HSE06's, 2.20, so their edges may be other states than the real ones, or have other shapes.", "The magnetic cell is twice as large as the crystal's primitive cell. That folds the bands, so the next band can be the same one, brought from another wavevector.", "The interpolation failed our checks on a uniform k-mesh of 54 points, so these masses are from one of 160, with any finer points near the band edges.", "The remaining notes are on the crystal's structure and ground state.", "The magnetic order is undecided, since the lowest states are too close to rank with confidence.", "The gap depends on the order: in r²SCAN+rVV10 and on the same k-points, another state, with a net moment of 1.0 μB per formula unit, has a gap that is 0.14 eV narrower.", "The ground state leaves out spin–orbit coupling, which is strong on Ru, and can change or remove the moments, and with them the order and any gap."], "on_the_method": {"known_error": "We have no test on magnets or on bands as narrow as its electrons' and holes', whose masses depend strongly on the functional, and whose real carriers often hop as small polarons."}}, "run_times": {"this_property": ["r²SCAN+rVV10 single point with band energies, 16 runs (36 atoms, 54 k-points, spin-polarised): from 63 s (bands at 1 k-point) to 6.7 min (bands at 53 k-points) on 16 vCPUs, summing to 44 min.", "BoltzTraP2, band interpolation and Boltzmann transport, 2 runs (36 atoms, 20 bands): 5 s (44 irreducible k-points) and 9 s (373 irreducible k-points) on 4 vCPUs (AMD EPYC).", "Together these used 12 vCPU-hours."]}}